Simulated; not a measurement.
{"formula": "Cs2NaGdBr6", "space_group": "Fm-3m", "property": "effective masses", "method": {"name": "r²SCAN+rVV10 without spin–orbit coupling or phonons, as the bare bands' conductivity masses, averaged over each edge's carriers at 300 K", "program": "The DFT code and BoltzTraP2 26.3.1"}, "notes": ["The distance to the next band is the least at one k-point, among the states within 0.1 eV of the edge.", "A density-of-states mass is that of one band with both spins which would hold as many carriers.", "Spin–orbit coupling on its heavy atoms can change the masses markedly.", "Spin–orbit coupling splits a degenerate valence top, and in our tests on nine cubic crystals made the holes' density-of-states mass 1.8 times lighter.", "The moments are held in their order, which a real crystal may have lost at 300 K. Another order, even of nearly the same energy, can halve or double a heavy mass.", "Values are capped at 50 mₑ. A heavier mass is only rough, and the interpolation's noise can make it far too light.", "The remaining notes are on the crystal's structure and ground state.", "The gap of a halide in r²SCAN+rVV10 is typically 25 to 35% too narrow, by our tests.", "r²SCAN+rVV10 can choose the wrong magnetic order, or give one to a crystal that really has none."], "caution": "Some of these results are doubtful; see the notes after them.", "structure": {"cell": {"a": 11.261}, "sites": [["Cs", "8c", 0.25, 0.25, 0.25], ["Na", "4a", 0, 0, 0], ["Gd", "4b", 0.5, 0.5, 0.5], ["Br", "24e", 0.2519, 0, 0]], "relaxed_in": "r²SCAN+rVV10", "starting_structure": "a calculated one from the Open Quantum Materials Database"}, "values": {"electron_mass_mₑ": "over 50", "electron_density_of_states_mass_mₑ": 26, "effective_density_of_conduction_states_at_300_K_per_cm3": 3.4e+21, "conduction_bottom_at": "Γ", "distance_to_the_next_conduction_band_of_its_spin_eV": 0.05, "distance_to_the_conduction_bottom_of_the_other_spin_eV": 0.92, "hole_mass_mₑ": 1.9, "hole_density_of_states_mass_mₑ": 6.7, "effective_density_of_valence_states_at_300_K_per_cm3": 4.4e+20, "valence_top_at": "Γ", "distance_to_the_next_valence_band_of_its_spin_eV": 0.0, "distance_to_the_valence_top_of_the_other_spin_eV": 0.0}, "ground_state": {"method": "r²SCAN+rVV10", "program": "dft", "energy_above_hull_meV_per_atom": 0, "magnetic_order": "ferromagnetic", "kind_of_order_is_decided_in_this_method": false}, "notes_on_the_results": {"notes": ["Electrons, whose edge lies at Γ: 1400 mₑ in all directions. Their density-of-states mass, that of one band with both spins which would hold as many carriers as all their valleys do, is 26.2 mₑ. At the edge's own wavevector, the next band of its spin lies 0.07 eV higher. Among the states within 0.1 eV of the edge, that vertical distance falls to about 0.05 eV. The other spin's edge lies about 0.92 eV higher.", "Three bands of one spin meet at the valence top, to within 5 meV.", "HSE06 puts the conduction bottom in the other spin, so the electrons' masses may differ from these.", "The conduction bottom is probably gadolinium's empty 4f level, as it chiefly was in 161 of the 162 similar crystals with such heavy electrons whose edges we analysed. The electrons' masses then depend strongly on where that level falls, and in one repeat a second code's was nearly three times as heavy.", "The remaining notes are on the crystal's structure and ground state.", "The magnetic order is undecided, since the lowest states are too close to rank with confidence. The spins lie 8.0 Å or more apart and hardly couple, so they would be paramagnetic at all but the lowest temperatures."], "on_the_method": {"known_error": "We have no test on magnets or on bands as narrow as its electrons', whose masses depend strongly on the functional, and whose real carriers often hop as small polarons."}}, "run_times": {"this_property": ["r²SCAN+rVV10 single point with band energies, 6 runs (10 atoms, 128 k-points, spin-polarised): from 9 s (bands at 16 k-points) to 20 s (bands at 320 k-points) on 16 vCPUs, summing to 83 s.", "BoltzTraP2, band interpolation and Boltzmann transport (10 atoms, 19 bands, 256 irreducible k-points): 15 s on 4 vCPUs (AMD EPYC).", "Together these used 23 vCPU-minutes."]}}